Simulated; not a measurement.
{"formula": "NaPb2LaS4", "space_group": "I4/mmm", "property": "phonon spectrum", "method": {"name": "harmonic phonons by finite displacements in r²SCAN+rVV10", "program": "The DFT code for the forces and phonopy 4.13 for the dynamical matrices, with our own scripts for the force constants, their interpolation and the sums", "known_error": "In our tests of r²SCAN on insulators without moments, the highest optical frequency at Γ, without any longitudinal shift, was typically 1.3% from the measured one (91 crystals) and the entropy at 298 K 1.2% (62), with nine in ten within about 6 and 4%, but one soft polar mode was 30% too low. Those tests had phonopy's usual interpolation, and not this one, which hasn't been tested against measurement. It's least sure for the softest sound waves, which it can make too stiff or too soft, and so for the displacements, above all in layers, chains or molecules."}, "notes": ["The force constants are from frozen waves at 4 distinct wavevectors, on a superlattice that is at least 11 Å across.", "The LO–TO splitting is from Born charges and ε∞ found by perturbation theory with r²SCAN.", "The optical frequencies at Γ are without the shift of the longitudinal modes.", "The sums over the modes are given whether or not the crystal survives to each temperature, and leave out anharmonicity and thermal expansion.", "An instability between the calculated wavevectors could be missed, as could a weak one to a uniform strain.", "The Debye temperature is that of a Debye spectrum with the same mean frequency, and can lie far from the usual one, which rests on the sound waves.", "Wavevectors q are in the reciprocal axes of the conventional cell.", "The vibrations are calculated without spin–orbit coupling, which can shift them with such heavy atoms.", "The remaining notes are on the crystal's structure and ground state.", "Without spin–orbit coupling, the gap in r²SCAN+rVV10 of a compound of Pb, Bi or Po can be far wider than the real one, as it is in PbTe and Bi₂Te₃.", "With spin–orbit coupling a gap in r²SCAN+rVV10 is usually too narrow, so it needn't be nearer the real one than the gap without."], "structure": {"cell": {"a": 5.87, "c": 11.856}, "sites": [["Na", "2a", 0, 0, 0], ["Pb", "4d", 0, 0.5, 0.25], ["La", "2b", 0, 0, 0.5], ["S", "4c", 0, 0.5, 0], ["S", "4e", 0, 0, 0.2567]], "relaxed_in": "r²SCAN+rVV10", "starting_structure": "a calculated one from the Alexandria database"}, "values": {"has_imaginary_modes": false, "highest_frequency_cm-1": 290, "optical_frequencies_at_gamma_cm-1": [57, 57, 60, 60, 64, 73, 104, 104, 114, 114, 116, 118, 118, 128, 176, 176, 199, 203, 203, 209, 219], "highest_longitudinal_frequency_at_gamma_cm-1": 273, "frequencies_at_zone_boundary_cm-1": {"q = (0, 0, 1)": [37, 37, 41, 45, 45, 60, 60, 78, 80, 94, 101, 101, 104, 104, 121, 128, 128, 176, 176, 196, 204, 204, 235, 246], "q = (1/2, 0, 1/2)": [43, 48, 49, 61, 66, 72, 76, 97, 113, 118, 121, 121, 126, 156, 157, 179, 181, 181, 200, 203, 205, 229, 235, 276], "q = (1/2, 1/2, 0)": [48, 54, 57, 59, 72, 96, 98, 98, 110, 115, 123, 132, 170, 171, 177, 198, 202, 208, 211, 211, 214, 243, 243, 290]}, "dispersion_cm-1": {"(ζ, 0, 0)": {"ζ = 0": [0, 0, 0, 57, 59, 60, 60, 64, 73, 104, 114, 114, 116, 117, 118, 128, 159, 176, 189, 199, 203, 209, 219, 273], "ζ = 1/4*": [22, 25, 59, 62, 63, 65, 65, 84, 94, 112, 119, 120, 121, 135, 137, 170, 171, 177, 196, 200, 202, 215, 227, 276], "ζ = 1/2*": [37, 40, 53, 64, 64, 72, 81, 89, 114, 120, 121, 126, 127, 143, 156, 159, 179, 200, 200, 202, 206, 236, 237, 275], "ζ = 3/4*": [44, 44, 47, 53, 61, 65, 70, 83, 100, 108, 111, 120, 124, 130, 132, 157, 171, 176, 177, 200, 202, 210, 244, 252], "ζ = 1": [37, 37, 41, 45, 45, 60, 60, 78, 80, 94, 101, 101, 104, 104, 121, 128, 128, 176, 176, 196, 204, 204, 235, 246]}, "(ζ, ζ, 0)": {"ζ = 0": [0, 0, 0, 57, 59, 60, 60, 64, 73, 104, 114, 114, 116, 117, 118, 128, 159, 176, 189, 199, 203, 209, 219, 273], "ζ = 1/8*": [18, 29, 43, 58, 60, 62, 75, 77, 77, 118, 122, 123, 125, 131, 133, 137, 167, 174, 190, 200, 205, 211, 222, 273], "ζ = 1/4*": [33, 44, 58, 59, 67, 74, 88, 89, 99, 124, 131, 135, 136, 161, 168, 171, 177, 179, 197, 199, 209, 216, 230, 277], "ζ = 3/8*": [45, 51, 57, 59, 70, 91, 92, 104, 109, 114, 130, 133, 156, 174, 176, 196, 198, 199, 201, 206, 214, 231, 239, 285], "ζ = 1/2": [48, 54, 57, 59, 72, 96, 98, 98, 110, 115, 123, 132, 170, 171, 177, 198, 202, 208, 211, 211, 214, 243, 243, 290]}, "(0, 0, ζ)": {"ζ = 0": [0, 0, 0, 57, 57, 60, 60, 73, 92, 104, 104, 114, 114, 116, 118, 118, 176, 176, 180, 203, 203, 209, 219, 261], "ζ = 1/4*": [13, 13, 30, 56, 56, 60, 60, 69, 94, 104, 104, 111, 111, 115, 121, 121, 176, 176, 183, 197, 203, 203, 219, 261], "ζ = 1/2*": [24, 24, 52, 52, 55, 60, 60, 60, 93, 103, 103, 108, 108, 115, 125, 125, 163, 176, 176, 190, 204, 204, 221, 257], "ζ = 3/4*": [33, 33, 47, 48, 48, 60, 60, 71, 86, 102, 102, 105, 105, 119, 119, 128, 128, 176, 176, 194, 204, 204, 228, 251], "ζ = 1": [37, 37, 41, 45, 45, 60, 60, 78, 80, 94, 101, 101, 104, 104, 121, 128, 128, 176, 176, 196, 204, 204, 235, 246]}}, "density_of_states": {"bin_width_cm-1": 20, "percent_of_modes": [0, 2, 15, 9, 7, 8, 12, 7, 12, 7, 11, 5, 1, 3, 1]}, "mean_frequency_cm-1": 137, "mean_frequency_by_element_cm-1": {"Na": 142, "Pb": 65, "La": 105, "S": 181}, "debye_temperature_of_the_mean_frequency_K": 263, "widest_gap_cm-1": 0, "zero_point_energy_meV_per_atom": 25.5, "vibrational_free_energy_meV_per_atom": {"50 K": 25, "100 K": 19, "200 K": -5, "298 K": -40, "600 K": -192, "1000 K": -454}, "vibrational_entropy_J_per_K_mol_atoms": {"50 K": 5.9, "100 K": 15.5, "200 K": 29.8, "298 K": 39.1, "600 K": 56.2, "1000 K": 68.8}, "isochoric_heat_capacity_J_per_K_mol_atoms": {"50 K": 9.8, "100 K": 17.9, "200 K": 22.7, "298 K": 23.9, "600 K": 24.7, "1000 K": 24.8}, "isochoric_specific_heat_at_298_K_J_per_g_K": 0.271, "mean_on_site_force_constant_N_per_m": {"Na": 29, "Pb": 60, "La": 108, "S": 66}, "rms_displacement_along_one_axis_at_298_K_Å": {"Na": 0.143, "Pb": 0.109, "La": 0.094, "S": 0.106}, "rms_displacement_along_one_axis_at_0_K_Å": {"Na": 0.074, "Pb": 0.038, "La": 0.038, "S": 0.057}, "rms_displacement_by_axis_at_298_K_Å": {"Na": {"c": 0.163, "perpendicular to c": 0.132}, "Pb": {"c": 0.115, "perpendicular to c": 0.106}, "La": {"c": 0.095, "perpendicular to c": 0.093}, "S": {"c": 0.107, "perpendicular to c": 0.105}}}, "ground_state": {"method": "r²SCAN+rVV10", "program": "dft", "energy_above_hull_meV_per_atom": 0, "magnetic_order": "none"}, "notes_on_the_results": {"notes": ["For the interpolation, each force constant, apart from the dipoles' part, which is summed by Ewald's method, is shared among its pair's periodic images, with weights that fall as the seventh power of their distance, and the shares are then adjusted to meet Born and Huang's conditions of rotational invariance and zero stress. That leaves the modes at the superlattice's own wavevectors as they were calculated.", "The zone's boundary is listed only where a wave doubles the cell. The softest mode there has 94% of its kinetic energy on Pb, and moves the atoms mostly perpendicular to c. Pb moves furthest.", "The spectrum has no gap wider than 6 cm⁻¹.", "The dispersion's lines are in the reciprocal axes of the conventional cell, and run from Γ up to the wave that doubles the primitive cell. A point with * is interpolated, which is least sure for the lowest branches, and can make a real mode imaginary, or an imaginary one real. At ζ = 0 the longitudinal modes have their shift for that direction."]}, "run_times": {"this_property": ["r²SCAN+rVV10 single point, 11 runs (8 atoms, 128 k-points): 24 to 74 s each on 4 vCPUs (Intel Xeon), summing to 7.4 min.", "r²SCAN+rVV10 single point, 16 runs (16 atoms, 64 k-points): 13 to 30 s each on 16 vCPUs (Intel Xeon), summing to 5.8 min.", "r²SCAN DFPT permittivity and Born charges with their ground state (8 atoms, 147 k-points, 8×8×8 k-mesh for the density and further k-points of its own for the field's response): 63 s on 16 vCPUs (Intel Xeon).", "phonopy, phonon spectrum and thermal properties from given force constants (8 atoms): 2 s on 4 vCPUs (AMD EPYC).", "phonopy, phonon spectrum and thermal properties from given force constants (8 atoms): 6 s on 1 vCPU (Intel Xeon).", "phonopy, phonon density of states from given force constants (8 atoms): 2 s on 1 vCPU (Intel Xeon).", "phonopy, phonon dispersion from given force constants (8 atoms): 1 s on 1 vCPU (Intel Xeon).", "Together these used 2.3 vCPU-hours."]}}